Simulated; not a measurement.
{"material": "amorphous Hf₀.₅Zr₀.₅O₁.₇₁N₀.₁₉ on 4H-SiC", "family": "amorphous insulators on GaN and silicon carbide", "design": {"channel": "4H-SiC", "host": "Zr", "guest": "Hf", "share": 0.5, "nitrogen": 0.1}, "what": "one periodic stack of amorphous Hf₀.₅Zr₀.₅O₁.₇₁N₀.₁₉ and 4H-SiC(0001), with two interfaces", "formula": "Hf16Zr16C120H24N8O64Si120", "method": "Quenched from the melt with the learned potential PET-MAD, and partly relaxed in r²SCAN with the channel's inner planes held. The barriers use this stack's line-up, HSE06 edges for the channel, and dielectric-dependent PBE0 edges for the vibrating glass. The channel is two mirrored halves, whose backs are capped with hydrogen and face each other across a gap.", "check_against_measurements": {"summary": "Barriers for holes were compared with 18 photoemission values from three groups, mostly of simple oxides on GaN. A change of insulator within one group's values was 0.63 eV off, against 1.03 eV for predicting no change, but among the metal oxides alone it was hardly better than predicting no change. Barriers for electrons failed the same check (1.6 eV off, no better than no change), and oxynitrides, the interface's own dipole and the other properties are unchecked.", "properties": {"barrier for holes": {"bar": "missed, with an error in a change of 0.63 eV, where 0.5 was allowed and predicting no change gives 1.03", "least_change_taken_as_resolved": "0.65 eV"}}, "failed": {"barrier for electrons": "an error in a change of 1.63 eV, against a bar of 0.50 and 1.60 for predicting no change"}}, "known_limit": "Against 12 measured cases on GaN and SiC, ten of this method's conduction edges were within about 0.8 eV, as often high as low. MgO's was about 3 eV too low, and that of an oxide of Al and Ti 1.5 eV too high. So a change in the barrier for electrons between insulators was no better than predicting none.", "caveats": ["By our own rule, a cell is partly crystallised if its cations' strongest Bragg peak is over half a perfect crystal's. Glassy ones have 0.15 to 0.4 of it, and some lie between.", "The hybrid's gaps of these glasses can miss those of real films by about 2 eV either way. Silica's is 9.9 eV against a measured 8.9 (Afanas'ev and Stesmans, 2000), and MgO's barriers on GaN are 2.3 eV for holes and 0.1 for electrons, against a measured 1.2 and 2.8 (Supardan and colleagues, 2019)."], "against_photoemission": "This very pair wasn't compared. In the check's Al₂Hf₂O₇ on 4H-SiC, the insulator's conduction edge over the channel's valence edge is 0.24 eV below one group's measured value, and the barrier for holes is 1.01 eV above one group's measured value. In the check's HfO₂ on 4H-SiC, the insulator's conduction edge over the channel's valence edge is 0.23 eV above one group's measured value, and the barrier for holes is 0.57 eV above one group's measured value. Nitrogen moves the valence edge, and this design may miss by another amount.", "quench_ps": 13.8, "partly_crystallised": false, "strongest_bragg_peak_of_the_cations": 0.478, "barriers_ev": {"electrons": 0.411, "holes": 1.33}, "r2scan_gap_at_one_k_point_ev": 2.911, "largest_force_left_ev_angstrom": 0.091, "structure_from_learned_potential": {"lattice_angstrom": [[9.228, 5.328, 0.0], [-9.228, 5.328, 0.0], [0.0, 0.0, 43.844]], "sites_fractional": [["Si", 0.0023, 0.5007, 0.6247], ["Si", 0.1682, 0.8359, 0.6227], ["Si", 0.007, 0.0031, 0.6261], ["Si", 0.169, 0.3362, 0.6261], ["Si", 0.3343, 0.6711, 0.6259], ["Si", 0.3351, 0.1717, 0.6259], ["Si", 0.4996, 0.5042, 0.6259], ["Si", 0.6696, 0.8385, 0.624], ["Si", 0.5059, 0.0087, 0.6265], ["Si", 0.6716, 0.3426, 0.626], ["Si", 0.8335, 0.6716, 0.6257], ["Si", 0.835, 0.1707, 0.6242], ["C", 0.1686, 0.6685, 0.6106], ["C", 0.337, 0.0053, 0.6115], ["C", 0.1697, 0.171, 0.6111], ["C", 0.334, 0.504, 0.6116], ["C", 0.5013, 0.8382, 0.6117], ["C", 0.5013, 0.3379, 0.6119], ["C", 0.666, 0.6692, 0.6109], ["C", 0.8377, 0.0033, 0.6112], ["C", 0.6693, 0.1732, 0.6109], ["C", 0.838, 0.5064, 0.6111], ["C", 0.0007, 0.8352, 0.6104], ["C", 0.003, 0.3353, 0.6107], ["Si", 0.1669, 0.6665, 0.5674], ["Si", 0.3344, 0.0015, 0.5679], ["Si", 0.1671, 0.1674, 0.5679], ["Si", 0.3333, 0.5006, 0.568], ["Si", 0.4999, 0.8341, 0.568], ["Si", 0.4999, 0.334, 0.5681], ["Si", 0.6663, 0.6667, 0.5677], ["Si", 0.8343, 0.0004, 0.5678], ["Si", 0.6668, 0.1678, 0.5678], ["Si", 0.8342, 0.5012, 0.5679], ["Si", 0.9996, 0.8334, 0.5675], ["Si", 0.0005, 0.3335, 0.5676], ["C", 0.1667, 0.5, 0.5534], ["C", 0.3333, 0.8333, 0.5534], ["C", 0.1667, 1.0, 0.5534], ["C", 0.3333, 0.3333, 0.5534], ["C", 0.5, 0.6667, 0.5534], ["C", 0.5, 0.1667, 0.5534], ["C", 0.6667, 0.5, 0.5534], ["C", 0.8333, 0.8333, 0.5534], ["C", 0.6667, 1.0, 0.5534], ["C", 0.8333, 0.3333, 0.5534], ["C", 0.0, 0.6667, 0.5534], ["C", 0.0, 0.1667, 0.5534], ["Si", 0.1667, 0.5, 0.5102], ["Si", 0.3333, 0.8333, 0.5102], ["Si", 0.1667, 1.0, 0.5102], ["Si", 0.3333, 0.3333, 0.5102], ["Si", 0.5, 0.6667, 0.5102], ["Si", 0.5, 0.1667, 0.5102], ["Si", 0.6667, 0.5, 0.5102], ["Si", 0.8333, 0.8333, 0.5102], ["Si", 0.6667, 1.0, 0.5102], ["Si", 0.8333, 0.3333, 0.5102], ["Si", 0.0, 0.6667, 0.5102], ["Si", 0.0, 0.1667, 0.5102], ["C", 0.1667, 0.6667, 0.4958], ["C", 0.3333, 0.0, 0.4958], ["C", 0.1667, 0.1667, 0.4958], ["C", 0.3333, 0.5, 0.4958], ["C", 0.5, 0.8333, 0.4958], ["C", 0.5, 0.3333, 0.4958], ["C", 0.6667, 0.6667, 0.4958], ["C", 0.8333, 0.0, 0.4958], ["C", 0.6667, 0.1667, 0.4958], ["C", 0.8333, 0.5, 0.4958], ["C", 0.0, 0.8333, 0.4958], ["C", 0.0, 0.3333, 0.4958], ["Si", 0.1667, 0.6667, 0.4527], ["Si", 0.3333, 0.0, 0.4527], ["Si", 0.1667, 0.1667, 0.4527], ["Si", 0.3333, 0.5, 0.4527], ["Si", 0.5, 0.8333, 0.4527], ["Si", 0.5, 0.3333, 0.4527], ["Si", 0.6667, 0.6667, 0.4527], ["Si", 0.8333, 0.0, 0.4527], ["Si", 0.6667, 0.1667, 0.4527], ["Si", 0.8333, 0.5, 0.4527], ["Si", 0.0, 0.8333, 0.4527], ["Si", 0.0, 0.3333, 0.4527], ["C", 1.0, 0.5, 0.4385], ["C", 0.1667, 0.8333, 0.4385], ["C", 0.0, 0.0, 0.4385], ["C", 0.1667, 0.3333, 0.4385], ["C", 0.3333, 0.6667, 0.4385], ["C", 0.3333, 0.1667, 0.4385], ["C", 0.5, 0.5, 0.4385], ["C", 0.6667, 0.8333, 0.4385], ["C", 0.5, 1.0, 0.4385], ["C", 0.6667, 0.3333, 0.4385], ["C", 0.8333, 0.6667, 0.4385], ["C", 0.8333, 0.1667, 0.4385], ["Si", 1.0, 0.5, 0.3953], ["Si", 0.1667, 0.8333, 0.3953], ["Si", 0.0, 0.0, 0.3953], ["Si", 0.1667, 0.3333, 0.3953], ["Si", 0.3333, 0.6667, 0.3953], ["Si", 0.3333, 0.1667, 0.3953], ["Si", 0.5, 0.5, 0.3953], ["Si", 0.6667, 0.8333, 0.3953], ["Si", 0.5, 1.0, 0.3953], ["Si", 0.6667, 0.3333, 0.3953], ["Si", 0.8333, 0.6667, 0.3953], ["Si", 0.8333, 0.1667, 0.3953], ["C", 0.1667, 0.6667, 0.3809], ["C", 0.3333, 0.0, 0.3809], ["C", 0.1667, 0.1667, 0.3809], ["C", 0.3333, 0.5, 0.3809], ["C", 0.5, 0.8333, 0.3809], ["C", 0.5, 0.3333, 0.3809], ["C", 0.6667, 0.6667, 0.3809], ["C", 0.8333, 0.0, 0.3809], ["C", 0.6667, 0.1667, 0.3809], ["C", 0.8333, 0.5, 0.3809], ["C", 0.0, 0.8333, 0.3809], ["C", 0.0, 0.3333, 0.3809], ["H", 0.1667, 0.6667, 0.3565], ["H", 0.3333, 0.0, 0.3565], ["H", 0.1667, 0.1667, 0.3565], ["H", 0.3333, 0.5, 0.3565], ["H", 0.5, 0.8333, 0.3565], ["H", 0.5, 0.3333, 0.3565], ["H", 0.6667, 0.6667, 0.3565], ["H", 0.8333, 0.0, 0.3565], ["H", 0.6667, 0.1667, 0.3565], ["H", 0.8333, 0.5, 0.3565], ["H", 0.0, 0.8333, 0.3565], ["H", 0.0, 0.3333, 0.3565], ["Si", 0.0029, 0.5025, 0.9994], ["Si", 0.1665, 0.8339, 0.9998], ["Si", 0.9991, 0.0013, 0.0001], ["Si", 0.1639, 0.334, 0.0009], ["Si", 0.3326, 0.6697, 0.9983], ["Si", 0.3289, 0.1657, 0.0], ["Si", 0.4995, 0.4992, 0.9999], ["Si", 0.6676, 0.8341, 0.9994], ["Si", 0.5, 0.0021, 0.9988], ["Si", 0.6637, 0.332, 0.0011], ["Si", 0.8315, 0.6669, 0.9995], ["Si", 0.8321, 0.1662, 0.9997], ["C", 0.1667, 0.6683, 0.0141], ["C", 0.3325, 0.0006, 0.0137], ["C", 0.1647, 0.1673, 0.0147], ["C", 0.3329, 0.502, 0.0134], ["C", 0.5, 0.8347, 0.0131], ["C", 0.4968, 0.3316, 0.0145], ["C", 0.6652, 0.6665, 0.0141], ["C", 0.8332, 0.0007, 0.0144], ["C", 0.666, 0.1666, 0.0144], ["C", 0.8336, 0.5002, 0.0135], ["C", 0.9994, 0.8341, 0.0137], ["C", 0.998, 0.3344, 0.0143], ["Si", 0.1667, 0.6668, 0.0572], ["Si", 0.3334, 0.0001, 0.0571], ["Si", 0.1662, 0.1666, 0.0576], ["Si", 0.3335, 0.5007, 0.057], ["Si", 0.4999, 0.8334, 0.0567], ["Si", 0.4992, 0.3328, 0.0575], ["Si", 0.6663, 0.6667, 0.0572], ["Si", 0.8334, 0.0001, 0.0574], ["Si", 0.6665, 0.1663, 0.0574], ["Si", 0.8337, 0.5001, 0.0571], ["Si", 0.9997, 0.8333, 0.0572], ["Si", 0.9994, 0.3335, 0.0574], ["C", 0.1667, 0.5, 0.0717], ["C", 0.3333, 0.8333, 0.0717], ["C", 0.1667, 1.0, 0.0717], ["C", 0.3333, 0.3333, 0.0717], ["C", 0.5, 0.6667, 0.0717], ["C", 0.5, 0.1667, 0.0717], ["C", 0.6667, 0.5, 0.0717], ["C", 0.8333, 0.8333, 0.0717], ["C", 0.6667, 1.0, 0.0717], ["C", 0.8333, 0.3333, 0.0717], ["C", 0.0, 0.6667, 0.0717], ["C", 0.0, 0.1667, 0.0717], ["Si", 0.1667, 0.5, 0.1149], ["Si", 0.3333, 0.8333, 0.1149], ["Si", 0.1667, 1.0, 0.1149], ["Si", 0.3333, 0.3333, 0.1149], ["Si", 0.5, 0.6667, 0.1149], ["Si", 0.5, 0.1667, 0.1149], ["Si", 0.6667, 0.5, 0.1149], ["Si", 0.8333, 0.8333, 0.1149], ["Si", 0.6667, 1.0, 0.1149], ["Si", 0.8333, 0.3333, 0.1149], ["Si", 0.0, 0.6667, 0.1149], ["Si", 0.0, 0.1667, 0.1149], ["C", 0.1667, 0.6667, 0.1292], ["C", 0.3333, 0.0, 0.1292], ["C", 0.1667, 0.1667, 0.1292], ["C", 0.3333, 0.5, 0.1292], ["C", 0.5, 0.8333, 0.1292], ["C", 0.5, 0.3333, 0.1292], ["C", 0.6667, 0.6667, 0.1292], ["C", 0.8333, 0.0, 0.1292], ["C", 0.6667, 0.1667, 0.1292], ["C", 0.8333, 0.5, 0.1292], ["C", 0.0, 0.8333, 0.1292], ["C", 0.0, 0.3333, 0.1292], ["Si", 0.1667, 0.6667, 0.1723], ["Si", 0.3333, 0.0, 0.1723], ["Si", 0.1667, 0.1667, 0.1723], ["Si", 0.3333, 0.5, 0.1723], ["Si", 0.5, 0.8333, 0.1723], ["Si", 0.5, 0.3333, 0.1723], ["Si", 0.6667, 0.6667, 0.1723], ["Si", 0.8333, 0.0, 0.1723], ["Si", 0.6667, 0.1667, 0.1723], ["Si", 0.8333, 0.5, 0.1723], ["Si", 0.0, 0.8333, 0.1723], ["Si", 0.0, 0.3333, 0.1723], ["C", 1.0, 0.5, 0.1865], ["C", 0.1667, 0.8333, 0.1865], ["C", 0.0, 0.0, 0.1865], ["C", 0.1667, 0.3333, 0.1865], ["C", 0.3333, 0.6667, 0.1865], ["C", 0.3333, 0.1667, 0.1865], ["C", 0.5, 0.5, 0.1865], ["C", 0.6667, 0.8333, 0.1865], ["C", 0.5, 1.0, 0.1865], ["C", 0.6667, 0.3333, 0.1865], ["C", 0.8333, 0.6667, 0.1865], ["C", 0.8333, 0.1667, 0.1865], ["Si", 1.0, 0.5, 0.2297], ["Si", 0.1667, 0.8333, 0.2297], ["Si", 0.0, 0.0, 0.2297], ["Si", 0.1667, 0.3333, 0.2297], ["Si", 0.3333, 0.6667, 0.2297], ["Si", 0.3333, 0.1667, 0.2297], ["Si", 0.5, 0.5, 0.2297], ["Si", 0.6667, 0.8333, 0.2297], ["Si", 0.5, 1.0, 0.2297], ["Si", 0.6667, 0.3333, 0.2297], ["Si", 0.8333, 0.6667, 0.2297], ["Si", 0.8333, 0.1667, 0.2297], ["C", 0.1667, 0.6667, 0.2441], ["C", 0.3333, 0.0, 0.2441], ["C", 0.1667, 0.1667, 0.2441], ["C", 0.3333, 0.5, 0.2441], ["C", 0.5, 0.8333, 0.2441], ["C", 0.5, 0.3333, 0.2441], ["C", 0.6667, 0.6667, 0.2441], ["C", 0.8333, 0.0, 0.2441], ["C", 0.6667, 0.1667, 0.2441], ["C", 0.8333, 0.5, 0.2441], ["C", 0.0, 0.8333, 0.2441], ["C", 0.0, 0.3333, 0.2441], ["H", 0.1667, 0.6667, 0.2685], ["H", 0.3333, 0.0, 0.2685], ["H", 0.1667, 0.1667, 0.2685], ["H", 0.3333, 0.5, 0.2685], ["H", 0.5, 0.8333, 0.2685], ["H", 0.5, 0.3333, 0.2685], ["H", 0.6667, 0.6667, 0.2685], ["H", 0.8333, 0.0, 0.2685], ["H", 0.6667, 0.1667, 0.2685], ["H", 0.8333, 0.5, 0.2685], ["H", 0.0, 0.8333, 0.2685], ["H", 0.0, 0.3333, 0.2685], ["O", 0.4009, 0.532, 0.7229], ["N", 0.5148, 0.4171, 0.9058], ["Hf", 0.7473, 0.3083, 0.7531], ["Hf", 0.8438, 0.8781, 0.6926], ["O", 0.0583, 0.5132, 0.902], ["Hf", 0.6962, 0.0722, 0.868], ["O", 0.1574, 0.332, 0.9632], ["O", 0.8445, 0.6235, 0.8969], ["O", 0.0282, 0.9257, 0.7814], ["O", 0.7884, 0.3763, 0.9144], ["O", 0.8444, 0.0591, 0.8367], ["O", 0.2594, 0.8632, 0.7181], ["O", 0.6479, 0.857, 0.7794], ["O", 0.6828, 0.3686, 0.6624], ["Zr", 0.142, 0.5352, 0.7654], ["O", 0.0209, 0.5069, 0.9613], ["O", 0.6716, 0.8412, 0.6624], ["O", 0.3276, 0.1711, 0.6642], ["O", 0.8416, 0.0526, 0.7104], ["O", 0.1775, 0.4097, 0.7932], ["Zr", 0.8698, 0.4677, 0.8676], ["Hf", 0.0023, 0.3403, 0.9336], ["O", 0.7978, 0.2671, 0.8455], ["Hf", 0.5606, 0.6579, 0.7607], ["Hf", 0.8234, 0.9803, 0.9326], ["O", 0.3912, 0.5352, 0.8496], ["O", 0.5335, 0.3697, 0.7137], ["O", 0.2393, 0.1922, 0.7846], ["Hf", 0.1976, 0.4767, 0.8712], ["O", 0.0818, 0.6826, 0.7707], ["Zr", 0.3359, 0.3347, 0.9326], ["O", 0.3077, 0.1605, 0.9622], ["O", 0.4898, 0.5099, 0.6641], ["O", 0.5071, 0.0181, 0.9616], ["O", 0.8184, 0.6784, 0.6629], ["Zr", 0.7295, 0.5086, 0.698], ["Zr", 0.9364, 0.7244, 0.7535], ["O", 0.009, 0.919, 0.724], ["O", 0.1191, 0.5109, 0.7197], ["O", 0.85, 0.1646, 0.9049], ["Zr", 0.3454, 0.3378, 0.7003], ["O", 0.9183, 0.3662, 0.7798], ["Hf", 0.6567, 0.1716, 0.934], ["Hf", 0.9135, 0.7972, 0.8689], ["O", 0.5236, 0.0241, 0.6637], ["N", 0.5062, 0.5034, 0.7933], ["Hf", 0.5058, 0.6866, 0.6919], ["O", 0.1254, 0.2751, 0.7236], ["Hf", 0.0863, 0.1104, 0.752], ["O", 0.5256, 0.8576, 0.7157], ["O", 0.2801, 0.1512, 0.9049], ["O", 0.648, 0.4029, 0.8515], ["Zr", 0.2037, 0.6958, 0.9272], ["Zr", 0.219, 0.0223, 0.8104], ["Hf", 0.1476, 0.9779, 0.9303], ["O", 0.6836, 0.8427, 0.9622], ["Zr", 0.1424, 0.6708, 0.692], ["N", 0.81, 0.3005, 0.7121], ["Hf", 0.1837, 0.9913, 0.6906], ["N", 0.7213, 0.749, 0.8467], ["O", 0.1689, 0.8364, 0.9619], ["O", 0.4997, 0.484, 0.9626], ["O", 0.9428, 0.1201, 0.7818], ["O", 0.9595, 0.9337, 0.9068], ["O", 0.1734, 0.8328, 0.6604], ["O", 0.171, 0.3365, 0.664], ["O", 0.3398, 0.6754, 0.8944], ["O", 0.3608, 0.6912, 0.765], ["Hf", 0.5321, 0.7394, 0.8688], ["O", 0.3225, 0.6771, 0.9612], ["O", 0.8979, 0.6314, 0.8393], ["O", 0.176, 0.3537, 0.9084], ["O", 0.3394, 0.9565, 0.7893], ["O", 0.7773, 0.7075, 0.784], ["O", 0.0166, 0.4968, 0.6625], ["O", 0.1358, 0.2914, 0.8453], ["O", 0.5397, 0.895, 0.8466], ["O", 0.7711, 0.503, 0.7489], ["O", 0.3551, 0.2051, 0.837], ["O", 0.068, 0.9354, 0.8421], ["Zr", 0.6846, 0.5693, 0.8224], ["Zr", 0.4041, 0.8944, 0.7528], ["N", 0.6917, 0.6969, 0.718], ["O", 0.9622, 0.6577, 0.7092], ["O", 0.1626, 0.8339, 0.9043], ["O", 0.8365, 0.175, 0.6614], ["Zr", 0.9954, 0.3055, 0.6944], ["Hf", 0.3197, 0.3661, 0.8153], ["Hf", 0.4725, 0.2466, 0.8769], ["O", 0.2652, 0.1437, 0.7231], ["O", 0.6705, 0.8933, 0.8987], ["O", 0.0494, 0.481, 0.8435], ["N", 0.8332, 0.1646, 0.9599], ["Zr", 0.826, 0.9183, 0.8031], ["O", 0.0011, 0.0021, 0.962], ["O", 0.6545, 0.3273, 0.9632], ["O", 0.3327, 0.6751, 0.6644], ["Zr", 0.6639, 0.0748, 0.6992], ["Zr", 0.9674, 0.2716, 0.8189], ["Zr", 0.7051, 0.5052, 0.931], ["N", 0.0225, 0.992, 0.6646], ["N", 0.5591, 0.1245, 0.8919], ["O", 0.5815, 0.0985, 0.7436], ["O", 0.8233, 0.6588, 0.9625]]}, "structure_after_r2scan": {"lattice_angstrom": [[9.228, 5.328, 0.0], [-9.228, 5.328, 0.0], [0.0, 0.0, 43.844]], "sites_fractional": [["Si", 0.0009, 0.4978, 0.6246], ["Si", 0.1669, 0.8324, 0.6228], ["Si", 0.0064, 0.0002, 0.6262], ["Si", 0.1679, 0.3336, 0.626], ["Si", 0.3333, 0.6682, 0.6256], ["Si", 0.3339, 0.1685, 0.6258], ["Si", 0.4983, 0.5007, 0.6255], ["Si", 0.6684, 0.8356, 0.6241], ["Si", 0.5045, 0.0056, 0.6265], ["Si", 0.6703, 0.3397, 0.626], ["Si", 0.8324, 0.6687, 0.6254], ["Si", 0.8334, 0.1676, 0.6243], ["C", 0.1676, 0.6658, 0.6105], ["C", 0.3355, 0.0023, 0.6115], ["C", 0.1689, 0.1688, 0.6111], ["C", 0.3329, 0.5014, 0.6114], ["C", 0.5007, 0.8358, 0.6116], ["C", 0.5003, 0.3349, 0.6117], ["C", 0.6651, 0.6668, 0.6108], ["C", 0.8366, 0.0009, 0.6113], ["C", 0.6681, 0.1707, 0.611], ["C", 0.8367, 0.5037, 0.6111], ["C", 0.0001, 0.8326, 0.6103], ["C", 0.0016, 0.3327, 0.6107], ["Si", 0.1667, 0.666, 0.5674], ["Si", 0.3342, 0.001, 0.5679], ["Si", 0.1669, 0.167, 0.568], ["Si", 0.3331, 0.5001, 0.568], ["Si", 0.4999, 0.8337, 0.568], ["Si", 0.4997, 0.3334, 0.5681], ["Si", 0.6661, 0.6663, 0.5677], ["Si", 0.8343, 0.0, 0.5679], ["Si", 0.6666, 0.1675, 0.5679], ["Si", 0.8341, 0.5008, 0.5679], ["Si", 0.9995, 0.8329, 0.5675], ["Si", 0.0004, 0.333, 0.5677], ["C", 0.1667, 0.5, 0.5534], ["C", 0.3333, 0.8333, 0.5534], ["C", 0.1667, 1.0, 0.5534], ["C", 0.3333, 0.3333, 0.5534], ["C", 0.5, 0.6667, 0.5534], ["C", 0.5, 0.1667, 0.5534], ["C", 0.6667, 0.5, 0.5534], ["C", 0.8333, 0.8333, 0.5534], ["C", 0.6667, 1.0, 0.5534], ["C", 0.8333, 0.3333, 0.5534], ["C", 0.0, 0.6667, 0.5534], ["C", 0.0, 0.1667, 0.5534], ["Si", 0.1667, 0.5, 0.5102], ["Si", 0.3333, 0.8333, 0.5102], ["Si", 0.1667, 1.0, 0.5102], ["Si", 0.3333, 0.3333, 0.5102], ["Si", 0.5, 0.6667, 0.5102], ["Si", 0.5, 0.1667, 0.5102], ["Si", 0.6667, 0.5, 0.5102], ["Si", 0.8333, 0.8333, 0.5102], ["Si", 0.6667, 1.0, 0.5102], ["Si", 0.8333, 0.3333, 0.5102], ["Si", 0.0, 0.6667, 0.5102], ["Si", 0.0, 0.1667, 0.5102], ["C", 0.1667, 0.6667, 0.4958], ["C", 0.3333, 0.0, 0.4958], ["C", 0.1667, 0.1667, 0.4958], ["C", 0.3333, 0.5, 0.4958], ["C", 0.5, 0.8333, 0.4958], ["C", 0.5, 0.3333, 0.4958], ["C", 0.6667, 0.6667, 0.4958], ["C", 0.8333, 0.0, 0.4958], ["C", 0.6667, 0.1667, 0.4958], ["C", 0.8333, 0.5, 0.4958], ["C", 0.0, 0.8333, 0.4958], ["C", 0.0, 0.3333, 0.4958], ["Si", 0.1667, 0.6667, 0.4527], ["Si", 0.3333, 0.0, 0.4527], ["Si", 0.1667, 0.1667, 0.4527], ["Si", 0.3333, 0.5, 0.4527], ["Si", 0.5, 0.8333, 0.4527], ["Si", 0.5, 0.3333, 0.4527], ["Si", 0.6667, 0.6667, 0.4527], ["Si", 0.8333, 0.0, 0.4527], ["Si", 0.6667, 0.1667, 0.4527], ["Si", 0.8333, 0.5, 0.4527], ["Si", 0.0, 0.8333, 0.4527], ["Si", 0.0, 0.3333, 0.4527], ["C", 1.0, 0.5, 0.4385], ["C", 0.1667, 0.8333, 0.4385], ["C", 0.0, 0.0, 0.4385], ["C", 0.1667, 0.3333, 0.4385], ["C", 0.3333, 0.6667, 0.4385], ["C", 0.3333, 0.1667, 0.4385], ["C", 0.5, 0.5, 0.4385], ["C", 0.6667, 0.8333, 0.4385], ["C", 0.5, 1.0, 0.4385], ["C", 0.6667, 0.3333, 0.4385], ["C", 0.8333, 0.6667, 0.4385], ["C", 0.8333, 0.1667, 0.4385], ["Si", 1.0, 0.5, 0.3953], ["Si", 0.1667, 0.8333, 0.3953], ["Si", 0.0, 0.0, 0.3953], ["Si", 0.1667, 0.3333, 0.3953], ["Si", 0.3333, 0.6667, 0.3953], ["Si", 0.3333, 0.1667, 0.3953], ["Si", 0.5, 0.5, 0.3953], ["Si", 0.6667, 0.8333, 0.3953], ["Si", 0.5, 1.0, 0.3953], ["Si", 0.6667, 0.3333, 0.3953], ["Si", 0.8333, 0.6667, 0.3953], ["Si", 0.8333, 0.1667, 0.3953], ["C", 0.1667, 0.6667, 0.3809], ["C", 0.3333, 0.0, 0.3809], ["C", 0.1667, 0.1667, 0.3809], ["C", 0.3333, 0.5, 0.3809], ["C", 0.5, 0.8333, 0.3809], ["C", 0.5, 0.3333, 0.3809], ["C", 0.6667, 0.6667, 0.3809], ["C", 0.8333, 0.0, 0.3809], ["C", 0.6667, 0.1667, 0.3809], ["C", 0.8333, 0.5, 0.3809], ["C", 0.0, 0.8333, 0.3809], ["C", 0.0, 0.3333, 0.3809], ["H", 0.1667, 0.6667, 0.3565], ["H", 0.3333, 0.0, 0.3565], ["H", 0.1667, 0.1667, 0.3565], ["H", 0.3333, 0.5, 0.3565], ["H", 0.5, 0.8333, 0.3565], ["H", 0.5, 0.3333, 0.3565], ["H", 0.6667, 0.6667, 0.3565], ["H", 0.8333, 0.0, 0.3565], ["H", 0.6667, 0.1667, 0.3565], ["H", 0.8333, 0.5, 0.3565], ["H", 0.0, 0.8333, 0.3565], ["H", 0.0, 0.3333, 0.3565], ["Si", 0.0025, 0.5002, 0.9994], ["Si", 0.1658, 0.8312, 0.9999], ["Si", 0.9986, 0.9988, 0.0002], ["Si", 0.1639, 0.3322, 0.0009], ["Si", 0.3324, 0.6677, 0.9985], ["Si", 0.3281, 0.1631, 0.0002], ["Si", 0.4984, 0.4968, 0.9997], ["Si", 0.6665, 0.8318, 0.9995], ["Si", 0.499, 0.9999, 0.9991], ["Si", 0.663, 0.3295, 0.0012], ["Si", 0.8303, 0.6643, 0.9993], ["Si", 0.8316, 0.1636, 0.9998], ["C", 0.1662, 0.6662, 0.0141], ["C", 0.3318, 0.9985, 0.0138], ["C", 0.1642, 0.1655, 0.0147], ["C", 0.3326, 0.5003, 0.0134], ["C", 0.4995, 0.833, 0.0132], ["C", 0.4966, 0.3298, 0.0144], ["C", 0.6644, 0.6644, 0.0139], ["C", 0.8327, 0.9983, 0.0144], ["C", 0.6656, 0.1648, 0.0145], ["C", 0.8331, 0.4982, 0.0134], ["C", 0.9986, 0.8315, 0.0136], ["C", 0.9979, 0.3324, 0.0143], ["Si", 0.1666, 0.6665, 0.0572], ["Si", 0.3332, 0.9997, 0.0571], ["Si", 0.166, 0.1663, 0.0576], ["Si", 0.3335, 0.5005, 0.0569], ["Si", 0.4998, 0.8332, 0.0567], ["Si", 0.499, 0.3324, 0.0574], ["Si", 0.6661, 0.6662, 0.0571], ["Si", 0.8333, 0.9998, 0.0573], ["Si", 0.6665, 0.1661, 0.0574], ["Si", 0.8336, 0.4997, 0.057], ["Si", 0.9995, 0.8328, 0.0571], ["Si", 0.9993, 0.3331, 0.0573], ["C", 0.1667, 0.5, 0.0717], ["C", 0.3333, 0.8333, 0.0717], ["C", 0.1667, 1.0, 0.0717], ["C", 0.3333, 0.3333, 0.0717], ["C", 0.5, 0.6667, 0.0717], ["C", 0.5, 0.1667, 0.0717], ["C", 0.6667, 0.5, 0.0717], ["C", 0.8333, 0.8333, 0.0717], ["C", 0.6667, 1.0, 0.0717], ["C", 0.8333, 0.3333, 0.0717], ["C", 0.0, 0.6667, 0.0717], ["C", 0.0, 0.1667, 0.0717], ["Si", 0.1667, 0.5, 0.1149], ["Si", 0.3333, 0.8333, 0.1149], ["Si", 0.1667, 1.0, 0.1149], ["Si", 0.3333, 0.3333, 0.1149], ["Si", 0.5, 0.6667, 0.1149], ["Si", 0.5, 0.1667, 0.1149], ["Si", 0.6667, 0.5, 0.1149], ["Si", 0.8333, 0.8333, 0.1149], ["Si", 0.6667, 1.0, 0.1149], ["Si", 0.8333, 0.3333, 0.1149], ["Si", 0.0, 0.6667, 0.1149], ["Si", 0.0, 0.1667, 0.1149], ["C", 0.1667, 0.6667, 0.1292], ["C", 0.3333, 0.0, 0.1292], ["C", 0.1667, 0.1667, 0.1292], ["C", 0.3333, 0.5, 0.1292], ["C", 0.5, 0.8333, 0.1292], ["C", 0.5, 0.3333, 0.1292], ["C", 0.6667, 0.6667, 0.1292], ["C", 0.8333, 0.0, 0.1292], ["C", 0.6667, 0.1667, 0.1292], ["C", 0.8333, 0.5, 0.1292], ["C", 0.0, 0.8333, 0.1292], ["C", 0.0, 0.3333, 0.1292], ["Si", 0.1667, 0.6667, 0.1723], ["Si", 0.3333, 0.0, 0.1723], ["Si", 0.1667, 0.1667, 0.1723], ["Si", 0.3333, 0.5, 0.1723], ["Si", 0.5, 0.8333, 0.1723], ["Si", 0.5, 0.3333, 0.1723], ["Si", 0.6667, 0.6667, 0.1723], ["Si", 0.8333, 0.0, 0.1723], ["Si", 0.6667, 0.1667, 0.1723], ["Si", 0.8333, 0.5, 0.1723], ["Si", 0.0, 0.8333, 0.1723], ["Si", 0.0, 0.3333, 0.1723], ["C", 1.0, 0.5, 0.1865], ["C", 0.1667, 0.8333, 0.1865], ["C", 0.0, 0.0, 0.1865], ["C", 0.1667, 0.3333, 0.1865], ["C", 0.3333, 0.6667, 0.1865], ["C", 0.3333, 0.1667, 0.1865], ["C", 0.5, 0.5, 0.1865], ["C", 0.6667, 0.8333, 0.1865], ["C", 0.5, 1.0, 0.1865], ["C", 0.6667, 0.3333, 0.1865], ["C", 0.8333, 0.6667, 0.1865], ["C", 0.8333, 0.1667, 0.1865], ["Si", 1.0, 0.5, 0.2297], ["Si", 0.1667, 0.8333, 0.2297], ["Si", 0.0, 0.0, 0.2297], ["Si", 0.1667, 0.3333, 0.2297], ["Si", 0.3333, 0.6667, 0.2297], ["Si", 0.3333, 0.1667, 0.2297], ["Si", 0.5, 0.5, 0.2297], ["Si", 0.6667, 0.8333, 0.2297], ["Si", 0.5, 1.0, 0.2297], ["Si", 0.6667, 0.3333, 0.2297], ["Si", 0.8333, 0.6667, 0.2297], ["Si", 0.8333, 0.1667, 0.2297], ["C", 0.1667, 0.6667, 0.2441], ["C", 0.3333, 0.0, 0.2441], ["C", 0.1667, 0.1667, 0.2441], ["C", 0.3333, 0.5, 0.2441], ["C", 0.5, 0.8333, 0.2441], ["C", 0.5, 0.3333, 0.2441], ["C", 0.6667, 0.6667, 0.2441], ["C", 0.8333, 0.0, 0.2441], ["C", 0.6667, 0.1667, 0.2441], ["C", 0.8333, 0.5, 0.2441], ["C", 0.0, 0.8333, 0.2441], ["C", 0.0, 0.3333, 0.2441], ["H", 0.1667, 0.6667, 0.2685], ["H", 0.3333, 0.0, 0.2685], ["H", 0.1667, 0.1667, 0.2685], ["H", 0.3333, 0.5, 0.2685], ["H", 0.5, 0.8333, 0.2685], ["H", 0.5, 0.3333, 0.2685], ["H", 0.6667, 0.6667, 0.2685], ["H", 0.8333, 0.0, 0.2685], ["H", 0.6667, 0.1667, 0.2685], ["H", 0.8333, 0.5, 0.2685], ["H", 0.0, 0.8333, 0.2685], ["H", 0.0, 0.3333, 0.2685], ["O", 0.3975, 0.5252, 0.7224], ["N", 0.5147, 0.4039, 0.9061], ["Hf", 0.7421, 0.2983, 0.7529], ["Hf", 0.8431, 0.8698, 0.6921], ["O", 0.0589, 0.5053, 0.9019], ["Hf", 0.6958, 0.061, 0.8684], ["O", 0.1577, 0.3298, 0.9633], ["O", 0.8408, 0.6128, 0.8966], ["O", 0.0272, 0.9146, 0.7809], ["O", 0.7928, 0.3697, 0.9153], ["O", 0.8402, 0.0474, 0.836], ["O", 0.2551, 0.8541, 0.7185], ["O", 0.6439, 0.8448, 0.7791], ["O", 0.6807, 0.3641, 0.6624], ["Zr", 0.1394, 0.5223, 0.7649], ["O", 0.0209, 0.5018, 0.9613], ["O", 0.6694, 0.8363, 0.6624], ["O", 0.3261, 0.1659, 0.664], ["O", 0.8381, 0.0431, 0.7098], ["O", 0.173, 0.3954, 0.7926], ["Zr", 0.8673, 0.457, 0.8675], ["Hf", 0.001, 0.334, 0.9339], ["O", 0.7958, 0.2551, 0.8459], ["Hf", 0.5572, 0.6455, 0.7604], ["Hf", 0.8231, 0.9715, 0.9328], ["O", 0.3877, 0.5235, 0.8493], ["O", 0.5303, 0.3637, 0.7134], ["O", 0.237, 0.1805, 0.7845], ["Hf", 0.1949, 0.4652, 0.8712], ["O", 0.0773, 0.6679, 0.7708], ["Zr", 0.3341, 0.3264, 0.9328], ["O", 0.307, 0.1558, 0.9624], ["O", 0.4877, 0.5044, 0.6636], ["O", 0.5064, 0.0147, 0.9619], ["O", 0.8182, 0.6756, 0.6627], ["Zr", 0.7269, 0.5048, 0.6978], ["Zr", 0.9373, 0.7154, 0.7533], ["O", 0.0076, 0.9105, 0.7235], ["O", 0.1172, 0.5022, 0.719], ["O", 0.845, 0.1513, 0.9054], ["Zr", 0.3425, 0.3299, 0.7001], ["O", 0.9115, 0.3526, 0.7798], ["Hf", 0.6569, 0.1654, 0.9344], ["Hf", 0.9104, 0.7872, 0.8689], ["O", 0.5191, 0.0178, 0.6637], ["N", 0.5034, 0.4921, 0.7931], ["Hf", 0.5023, 0.6786, 0.6913], ["O", 0.1216, 0.2663, 0.7241], ["Hf", 0.0846, 0.1004, 0.7519], ["O", 0.5218, 0.8478, 0.7154], ["O", 0.2792, 0.1418, 0.905], ["O", 0.6461, 0.3913, 0.8511], ["Zr", 0.2043, 0.6888, 0.9273], ["Zr", 0.217, 0.0106, 0.8104], ["Hf", 0.1455, 0.969, 0.9305], ["O", 0.6813, 0.8392, 0.9624], ["Zr", 0.1409, 0.6632, 0.6918], ["N", 0.8086, 0.2911, 0.7124], ["Hf", 0.1841, 0.9856, 0.6903], ["N", 0.7203, 0.7386, 0.8455], ["O", 0.1678, 0.8312, 0.9621], ["O", 0.4966, 0.4791, 0.9624], ["O", 0.9396, 0.1068, 0.7814], ["O", 0.9577, 0.9217, 0.907], ["O", 0.1719, 0.8271, 0.6605], ["O", 0.1695, 0.3324, 0.6639], ["O", 0.3386, 0.6646, 0.8942], ["O", 0.3564, 0.6798, 0.7648], ["Hf", 0.5291, 0.7281, 0.8686], ["O", 0.3231, 0.6732, 0.9613], ["O", 0.8963, 0.6212, 0.8393], ["O", 0.1716, 0.3409, 0.9079], ["O", 0.3385, 0.9467, 0.7891], ["O", 0.7743, 0.6961, 0.783], ["O", 0.0146, 0.4928, 0.6623], ["O", 0.1323, 0.2801, 0.8449], ["O", 0.5375, 0.8842, 0.8469], ["O", 0.7693, 0.4942, 0.7482], ["O", 0.3521, 0.1942, 0.8368], ["O", 0.0649, 0.9226, 0.8418], ["Zr", 0.6847, 0.5578, 0.8217], ["Zr", 0.4027, 0.8847, 0.7526], ["N", 0.6885, 0.6865, 0.717], ["O", 0.9602, 0.6499, 0.7088], ["O", 0.162, 0.8259, 0.9044], ["O", 0.8334, 0.1694, 0.6615], ["Zr", 0.9934, 0.2971, 0.6944], ["Hf", 0.3159, 0.3544, 0.8151], ["Hf", 0.4695, 0.2346, 0.8769], ["O", 0.2639, 0.1372, 0.723], ["O", 0.6721, 0.8783, 0.8983], ["O", 0.0463, 0.4697, 0.8435], ["N", 0.8325, 0.1596, 0.96], ["Zr", 0.8224, 0.9059, 0.8026], ["O", 1.0, 0.9973, 0.962], ["O", 0.6547, 0.3223, 0.9633], ["O", 0.3316, 0.6701, 0.664], ["Zr", 0.6618, 0.0663, 0.6987], ["Zr", 0.9635, 0.2603, 0.8186], ["Zr", 0.7059, 0.4973, 0.9316], ["N", 0.0229, 0.988, 0.6647], ["N", 0.5585, 0.1153, 0.892], ["O", 0.5783, 0.0888, 0.7432], ["O", 0.8222, 0.6547, 0.9622]]}, "definitions": "The barrier for holes is the channel's valence edge less the insulator's, and that for electrons is the insulator's conduction edge less the channel's. By our own rule, the glass's valence edge passes over one filled level for every 20 anions, which in oxides usually puts it 0.2 to 0.7 eV under the highest, and with nitrogen can put it further. Its conduction edge passes over up to as many empty levels that are spread over fewer than ten atoms.", "run_times": ["r²SCAN and HSE06 on the channel's crystal (8 atoms): 8 s on 16 vCPUs (Intel Xeon).", "melt, quench and vibrations of the glass with PET-MAD, 6 runs (99 atoms): 913 to 2,389 s each on 4 vCPUs (AMD EPYC, Intel Xeon).", "r²SCAN relaxation of the glass in the DFT code, 6 runs (99 atoms): 178 to 610 s each on 16 vCPUs (Intel Xeon).", "levels of the glass in the DFT code, once with HSE06 and twice with dielectric-dependent PBE0, 6 runs (99 atoms): 324 to 1,142 s each on 16 vCPUs (AMD EPYC, Intel Xeon).", "melt and quench of the insulator on the channel with PET-MAD, 10 runs (272 atoms): 1,339 to 4,068 s each on 16 vCPUs (AMD EPYC).", "r²SCAN relaxation of the stack in the DFT code, 10 runs (368 atoms): 256 to 518 s each on 16 vCPUs (Intel Xeon)."]}